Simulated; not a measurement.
{"formula": "Ba3Mg4Zn4", "space_group": "Immm", "property": "Bader charges", "method": {"name": "r²SCAN, with Bader's analysis of the density", "program": "our DFT code", "known_error": "In our tests on over 100 crystals, our DFT code's and VASP's mean charges of an element differed by 0.01 e in the median, and by about 0.3 e at most, in perchlorates, where our DFT code's match a calculation with all the electrons."}, "notes": ["Sites are numbered by element in the order of the structure's list, and are given only where an element's atoms differ by 0.05 e or more.", "A Bader charge is not an oxidation state: in a salt it's usually smaller, and in an alloy it also counts how the atoms share the space.", "Our own script averages the atoms' charges, and gives any maximum of the density on a bond between two like atoms of a non-metal or metalloid to those atoms.", "Electrons between the atoms, as in an electride, count as an atom's unless the density has a maximum there."], "structure": {"cell": {"a": 4.681, "b": 8.369, "c": 15.92}, "sites": [["Ba", "2a", 0, 0, 0], ["Ba", "4j", 0.5, 0, 0.3803], ["Mg", "8l", 0, 0.3124, 0.3208], ["Zn", "4h", 0, 0.185, 0.5], ["Zn", "4i", 0, 0, 0.2238]], "relaxed_in": "r²SCAN", "starting_structure": "a calculated one from the Alexandria database"}, "values": {"mean_charges_e": {"Ba": 1.05, "Mg": 1.06, "Zn": -1.85}, "charges_of_unlike_sites_e": {"Ba1": 1.14, "Ba2": 1.0, "Zn1": -1.36, "Zn2": -2.34}, "mean_basin_volumes_Å3": {"Ba": 30.7, "Mg": 13.4, "Zn": 41.5}}, "ground_state": {"method": "r²SCAN", "program": "our DFT code", "energy_above_hull_meV_per_atom": 56, "magnetic_order": "none"}, "run_times": {"this_property": ["Our DFT code, r²SCAN single point with Bader charges (11 atoms, 288 k-points): 40 s on 4 vCPUs (AMD EPYC)."]}}